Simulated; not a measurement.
{"defect": "a dangling bond on Si, backed by three Si (a centre of the Pb family)", "passivant": "Sb in place of the Si", "place": "0.9 Å into the Si from interface 1, Si(001) under Si₄O₅N₂", "stack": "Si₄O₅N₂ on Si(001)", "series": ["one dangling bond's passivants (at H119, a dangling bond on Si, backed by three Si (a centre of the Pb family)) in a stack of Si₄O₅N₂ on Si(001), by the passivant", "Sb in place of the Si on the dangling bonds in a stack of Si₄O₅N₂ on Si(001)"], "model": "The clean cell has 236 atoms and is 11.5 × 11.5 Å in the plane. It repeats 18 Å of Si and 11 Å of amorphous Si₄O₅N₂, with no vacuum. In the plane the Si has r²SCAN's lattice constant (a = 5.444 Å). The film is one small, fully bonded network of about 2.4 g/cm³, which stands in for the glass. The channel's atoms with one, two and three bonds to O or N number 4, 4 and 1 at interface 1, and 4, 5 and 3 at interface 2. The cell is one of 48 networks that were annealed by switching bonds under a model of springs, with six H atoms on chosen sorts of site. The learned potential PET-MAD relaxed the lowest, and r²SCAN chose among eight for a low energy, a clean gap, a small field in the channel and a usual density. The cell was aged until 47 anneals and pushes with PET-MAD proposed nothing that r²SCAN put 0.01 eV lower. r²SCAN then relaxed its atoms and its period. A real interface has many local structures, and this is only one.", "method": "Plane-wave PAW DFT in our DFT code, with waves that fade out about a cutoff of 510 eV and end at 561, the one k-point (¼, ¼, ¼) and 0.01 eV of Gaussian smearing. The meta-GGA r²SCAN and the screened hybrid HSE06 each relaxed all the atoms, at a fixed lattice. The learned potential PET-MAD, which knows no charge, relaxed 10 starts of the bare defect and 17 with the passivant, and proposed their forms. Rough neutral single points, and then the relaxed states' orbitals, suggested which charges could be stable with the Fermi level between about -1.6 and 2.7 eV on HSE06's scale below. No charge past ±4 was tried, nor past ±2 in a cell that differs from the clean one only by an O atom or an added H. r²SCAN relaxed the likeliest forms, and any that were built by rule, with the charge +1, 0 or −1 when bare and +2 or 0 with the passivant. HSE06 relaxed the lowest of them, and further starts. Each charge's lowest state was then solved again with a free spin and a search for lower electronic states. A charge counts only if it stays at the defect, and its periodic images are removed by this study's own solution of Komsa and Pasquarello's model for layered dielectrics. The single points are only of the charges that HSE06 holds. So small a cell can't show a shallow level. A layer's band edges are calculated apart, in the same functional on a k-mesh, and lined up by the potential at its inner atoms. They are the bulk material's, and lack a thin layer's confinement, though a monolayer's are those of the lone sheet. A crystal's have r²SCAN's shift from spin–orbit coupling, which nothing else has, and a glass's lie in the tails of its bands. No energy has vibrations or temperature.", "known_errors": "Against 10 measured activation energies of H₂'s reaction with dangling bonds and of the H's loss, with zero-point terms, HSE06 was 0.35 eV off on average (16% of their size). That missed our marks, but beat predicting no change between like cases. The others' mean misses were: HISS 0.36 eV (17%), r²SCAN 0.39 eV (18%). At the Si and Ge of a channel, its barriers counted from H₂ in the gas were on average 0.33 eV too low (21%), and its energies to free an H atom 0.48 eV too high (18%). Some of the measured barriers count from H₂ dissolved in the oxide, which could move that first error by 0.1 eV (6%) either way. Those are all in Si, SiGe, SiC or SiO₂, and no other material's, passivant's or step's energy was checked. r²SCAN's anharmonic X–H stretches were on average 2.6% from 12 measured ones, some of them on free surfaces. That failed our check, as it did no better between like cases than predicting no change. Against 10 measured levels of dangling bonds at Si and SiC under SiO₂, HSE06 was 0.58 eV off on average (28% of the gap). That failed our check, as it did no better between like cases than predicting no change. On Si its +1/0 levels were on average 0.31 eV too low (28%), and its 0/−1 levels 0.13 eV too high (12%). On SiC those of a C adatom over a second-layer C, which may not be the measured centre, were 2.01 eV too high (62%). Against 46 measured levels of main-group defects in bulk crystals, placed in the middle of such stacks' channels, HSE06 gave a value for 43, and was 0.13 eV off on average (7% of the gap). That missed our marks, but beat predicting no change between like cases. Against 24 measured levels of transition metals placed likewise, HSE06 was 0.18 eV off on average (13% of the gap). That passed our check. Against 9 measured levels in insulators, which are less surely assigned, HSE06 gave a value for 7, and was 0.54 eV off on average (8% of the insulator's calculated gap), mostly too low. That missed our marks, but beat predicting no change between like cases. Against 36 measured valence offsets at insulators, HSE06 was 0.73 eV off on average (36% of their size), mostly too low. That missed our marks, but beat predicting no change between like cases. HSE06's isotropic hyperfine couplings were a median of 22% from 9 measured ones. That missed our marks, but beat predicting no change between like cases. A 4×4 k-mesh moved r²SCAN's formation energies of seven defects by up to 0.03 eV (about 1%) in a stack on Si that is 12 Å wide, and a Si vacancy's by 0.18 eV (about 5%) in one of 11 Å. The search for forms had one round unless the method says two, and it can miss a lower one, above all in a glass. After one round, a harder search put some charge over 0.1 eV lower in r²SCAN in 18 of 70 random defects, by 0.55 eV on average (19% of those formation energies) and up to 1.3. After two, a third round did so in 8 of 50 others, by 0.47 eV on average (23% of those formation energies) and up to 1.0. A state with fewer than two unpaired electrons had our DFT code's light search for lower electronic states, and its standard one lowered none of 180 such states. In 139 defects, VASP's r²SCAN levels on the same structures differed by 0.02 eV on average (0.8% of the first layer's HSE06 gap). In 73 cases drawn at random, a wider search from another seed found a passivated form over 0.1 eV lower in r²SCAN for 21, by up to 3.44 eV (74% of its binding energy). In 69 cases, VASP's r²SCAN binding energy on the same structures differed by 0.03 eV on average (0.5%).", "notes": ["Bare: At a level outside the gap of Si, one of the two charges would in time give its carrier to those bands. It stays at the defect here, since this thin cell's gap is wider or its own atoms hold it.", "With the passivant: Other charges were tried only in r²SCAN, which gave none that HSE06 took up. This cell can't show a shallow level."], "conventions": "Edges, levels and orbitals count from each functional's own valence edge of Si, where that layer comes nearest to the bare defect. A built-in field makes that edge vary with depth, which moves any energy that changes the charge. A binding energy is what it takes to remove the passivant, and a reaction energy is negative where passivation gives energy off. A solid element has its r²SCAN structure, a dense k-mesh, and no spin unless it's Cr, Mn, Fe, Co or Ni. An energy at an edge or at mid-gap has the Fermi level there in Si, and each defect in its lowest held charge. Atoms keep their numbers in the clean stack, added ones follow those, and z runs across the layers. Each near atom is at its periodic image nearest the defect, so a bond may cross the cell's edge. An IAO charge is an atom's charge in our DFT code's intrinsic atomic orbitals.", "band_edges_eV": {"HSE06": {"Si": {"valence": 0.0, "conduction": 1.13}, "amorphous Si₄O₅N₂": {"valence": -2.5, "conduction": 3.51}}, "HISS": {"Si": {"valence": 0.0, "conduction": 1.41}, "amorphous Si₄O₅N₂": {"valence": -2.82, "conduction": 4.04}}, "TASK": {"Si": {"valence": 0.0, "conduction": 1.0}, "amorphous Si₄O₅N₂": {"valence": -2.38, "conduction": 4.25}}, "r²SCAN": {"Si": {"valence": 0.0, "conduction": 0.76}, "amorphous Si₄O₅N₂": {"valence": -2.1, "conduction": 2.94}}, "G₀W₀ from HSE06, in the bulk crystal, on HSE06's scale, with no like correction to the defect's levels": {"known_error": "G₀W₀'s edges aren't shown to be better than the hybrids'. It has no vertex terms or vibrations, its gap of Si is 1.41 eV, or 26% over the 1.12 measured at room temperature, and a start from r²SCAN made seven crystals' gaps 6 to 15% narrower.", "Si": {"valence": -0.55, "conduction": 0.86}}}, "reaction_energy_at_mid-gap_eV": {"exchanging atoms with rhombohedral Sb and Si": {"HSE06": -0.39, "HISS": -0.43, "r²SCAN": -0.3}}, "effect on the gap of Si": {"bare, it has a deep level in the gap; with the passivant, it is neutral across the gap": ["HSE06"], "bare, it is neutral across the gap; with the passivant, it is neutral across the gap": ["HISS", "r²SCAN"]}, "lowest_held_charges_as_the_Fermi_level_rises_through_that_gap": {"bare": {"HSE06": ["0", "−1"], "HISS": ["0"], "TASK": ["0", "−1"], "r²SCAN": ["0"]}, "passivated": {"HSE06": ["0"], "HISS": ["0"], "r²SCAN": ["0"]}}, "charge_transition_levels_eV": {"bare": {"+1/0": {"HSE06": -0.16, "HISS": -0.07, "TASK": -0.35}, "0/−1": {"HSE06": 1.08, "HISS": 1.42, "TASK": 0.94, "r²SCAN": 0.83}}, "passivated": "No deep level was found."}, "agreement_of_the_functionals": {"all_give_the_reaction_with_the_elements_one_sign": true, "all_give_one_effect_on_the_gap": false}, "bare_at_mid-gap_in_HSE06": [{"charge": "0", "net_spin_moment_mu_B": 1, "atoms": [{"atom": "Si112", "bonds_angstrom": {"Si103": 2.292, "Si104": 2.311, "Si118": 2.33}, "bond_angles_degrees": [116.6, 119.2, 124.2], "iao_charge": -0.13, "iao_charge_in_the_clean_stack": -0.01}], "largest_move_of_a_host_atom_angstrom": {"within 5 Å": 0.31, "beyond": 0.02}, "hirshfeld_spins": {"Si112": 0.58}, "hyperfine_couplings_MHz": [{"atom": "Si112", "isotope": "Si-29", "isotropic": -100.7, "principal_values": [-250.7, -26.3, -25.3]}, {"atom": "Si94", "isotope": "Si-29", "isotropic": -36.2, "principal_values": [-42.1, -33.6, -32.9]}, {"atom": "Si118", "isotope": "Si-29", "isotropic": 35.6, "principal_values": [32.3, 34.5, 40.0]}, {"atom": "Si93", "isotope": "Si-29", "isotropic": -33.9, "principal_values": [-39.4, -31.3, -30.8]}], "localised_orbitals": [{"eV": -0.19, "spin": "up", "filling": 1.0, "share_on_the_near_atoms": 0.6, "largest_shares": {"Si112": 0.35}}, {"eV": 1.33, "spin": "down", "filling": 0.0, "share_on_the_near_atoms": 0.54, "largest_shares": {"Si112": 0.3}}], "included_correction_for_periodic_images_eV": 0.0}], "passivated_in_HSE06": [{"charge": "0", "net_spin_moment_mu_B": 0, "atoms": [{"atom": "Sb237", "bonds_angstrom": {"Si103": 2.507, "Si104": 2.521, "Si118": 2.53}, "bond_angles_degrees": [108.3, 112.3, 114.8], "iao_charge": -0.05}], "new_bonds_angstrom": {"Si103–Sb237": 2.51, "Si104–Sb237": 2.52, "Si118–Sb237": 2.53}, "largest_move_of_a_host_atom_angstrom": {"within 5 Å": 0.12, "beyond": 0.05}, "included_correction_for_periodic_images_eV": 0.0, "near_atoms_angstrom": {"Sb237": [0.0, 0.0, 0.0], "Si103": [-2.01, -0.84, -1.24], "Si104": [2.06, -0.72, -1.25], "Si118": [0.08, -0.65, 2.44], "N134": [-0.73, 0.88, 3.04], "N139": [1.8, -0.72, 2.65], "Si93": [-1.98, 1.1, -2.6], "O213": [-3.05, 0.49, 1.56], "Si97": [1.95, 1.2, -2.6], "O222": [0.18, 3.09, 1.57], "Si117": [-3.63, -0.65, 0.49], "Si109": [-0.06, 3.72, 0.07], "Si100": [-2.03, 2.99, -1.17], "N129": [-0.58, -2.17, 3.07], "Si105": [1.85, 3.17, -1.25], "Si113": [3.83, -0.66, 0.32], "Si180": [0.15, 2.43, 3.06]}}], "charges_tried_and_not_held_with_the_passivant": {"r²SCAN": {"+2": "a hole lay in the stack's own filled states, wholly or in part"}}, "run_times": ["r²SCAN relaxation in our DFT code, 7 runs (235 to 236 atoms): 60 to 210 s each on 16 vCPUs (AMD EPYC).", "search of the defect's forms with the learned potential PET-MAD, 2 runs (235 atoms): 212 to 318 s each on 16 vCPUs (AMD EPYC, Intel Xeon).", "r²SCAN single point with a search for lower states in our DFT code, 7 runs (235 to 236 atoms): 84 to 299 s each on 16 vCPUs (AMD EPYC).", "r²SCAN rough single points on the proposed forms in our DFT code, 3 runs (235 atoms): 49 to 95 s each on 16 vCPUs (AMD EPYC, Intel Xeon).", "HSE06 relaxation in our DFT code (236 atoms): 245 s on 16 vCPUs (AMD EPYC).", "HSE06 single point with a search for lower states in our DFT code, 4 runs (235 to 236 atoms): 29 to 34 s each on one H200.", "HSE06 relaxation in our DFT code, 3 runs (235 atoms): 13 to 20 s each on one H200.", "HISS single point with a search for lower states in our DFT code, 3 runs (235 to 236 atoms): 48 to 75 s each on one H200.", "HISS single point with a search for lower states in our DFT code, 2 runs (235 atoms): 53 to 58 s each on one H100.", "TASK single point with a search for lower states in our DFT code, 4 runs (235 to 236 atoms): 90 to 273 s each on 16 vCPUs (AMD EPYC).", "r²SCAN relaxation in our DFT code, 5 runs (235 atoms): 10 to 17 s each on one H100.", "r²SCAN single point with a search for lower states in our DFT code (235 atoms): 11 s on one H100.", "HSE06 relaxation in our DFT code (235 atoms): 20 s on one H100.", "HSE06 single point with a search for lower states in our DFT code (235 atoms): 30 s on one H100."]}